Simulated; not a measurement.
{"title": "Co-reactant's ligand exchange, on α-cristobalite SiO₂(101) with 4.9 single silanols per nm²: first SbCl₃ binds at O–H and loses Cl as HCl; and in this step H₂S replaces the grafted group's Cl with SH, releasing HCl", "sort": "co-reactant's ligand exchange", "process": "Steps of this sort occur in a co-reactant's half-cycle of atomic layer deposition. These molecules and this surface are one of many combinations that were calculated for comparison, and need not be a working process.", "equation": "O–SbCl₂* + H₂S → O–SbCl(SH)* + HCl", "notation": "A star marks what is bound to the surface. The atoms before a grafted atom count the surface's hydrogens that its ligands have taken, and it may be bonded to more.", "surface": "α-cristobalite SiO₂(101) with 4.9 single silanols per nm², carrying the product of O–H* + SbCl₃ → O–SbCl₂* + HCl. Its Sb atom is bonded to one O of the face's own", "molecules": ["SbCl₃, antimony trichloride", "H₂S, hydrogen sulfide", "HCl, hydrogen chloride"], "series": [{"series": "on α-cristobalite SiO₂(101) with 4.9 single silanols per nm²: first MCl₃ binds at O–H and loses Cl as HCl; and in this step H₂S replaces the grafted group's Cl with SH, releasing HCl", "what_changes": "the central atom M", "here": "Sb"}, {"series": "on α-cristobalite SiO₂(101) with 4.9 single silanols per nm²: first SbL₃ binds at O–H and loses L as HL; and in this step H₂S replaces the grafted group's L with SH, releasing HL", "what_changes": "the ligand L", "here": "Cl"}, {"series": "on α-cristobalite SiO₂(101) with 4.9 single silanols per nm²: first SbCl₃ binds at O–H and loses Cl as HCl; and in this step HY replaces the grafted group's Cl with Y, releasing HCl", "what_changes": "the molecule HY", "here": "H₂S"}], "method": {"slab": "The slab was cut from the bulk crystal, with two sheets of tetrahedra. Its lowest layers are held at the bulk's places, and their cut bonds are capped with H. Its top was annealed with the learned potential PET-MAD-S 1.6, and r²SCAN+rVV10 then chose among several forms. The cell has r²SCAN+rVV10's own lattice constants. For this record DFT relaxed all but the 40 held atoms of the slab's 114 (Si₃₂SbH₁₅O₆₄Cl₂), in a periodic cell of 12.86 by 12.86 Å at 99° (1.63 nm²) that is 25 Å high.", "dft": "Plane-wave PAW DFT in our DFT code, with a cutoff of 540 eV (around which the plane waves fade out), the Γ point alone, Gaussian smearing of 0.01 eV and a dipole correction. Each gas is one molecule in a box, at the same cutoff. Structures were converged on r²SCAN+rVV10's own forces, to 0.03 eV/Å unless a doubt says otherwise, by our optimiser, in which a learned potential only chooses the next point. Each energy is then a single point with a search for lower electronic states, magnetic ones included. The values in HSE06-D3(BJ), rev-vdW-DF2, RPBE and ωB97M-V are such single points on r²SCAN+rVV10's structures, and not those methods' own minima or saddles. RPBE has no dispersion term, so can put a state that dispersion binds, as it does a large adsorbed molecule, far too high.", "search": "Paths were searched with the potential PET-MAD (PET-MAD-S 1.6, learned from r²SCAN without spin), with D3(BJ) added. From 6 choices of reacting atoms it relaxed 221 poses with the bonds half made, tried to climb from 32 of them to saddles, and drove the bonds from 20 other starts, and found 44 paths, repeats included. The choices were of these sorts: at the grafted Sb, with the molecule's hydrogen going straight to the Cl; at the grafted Sb, with the molecule's proton passed on by an OH bonded to one Si. A second learned potential made 165 further searches for saddles and relaxed 200 poses of the adsorbed gas. 8 of the lowest paths were then tried in DFT. The record gives one that runs downhill from the gas if there is one, and otherwise the lowest, preferring those without side reactions. Each saddle has a negative curvature in DFT, and was followed down on both sides. A lower path, or another reaction altogether, may exist. Any barrier between the gas and the path's start wasn't searched for in DFT.", "clusters": "A value “on a cluster” is the slab's in ωB97M-V, plus the named method's less ωB97M-V's on H3Cl2OSSb, which is cut from each structure around the reacting atoms, with H on its 1 cut bonds. A gas is its own cluster. Those runs are our DFT code's, all-electron and scalar-relativistic, with the functionals in x2c-TZVPPall with added diffuse functions, and with no counterpoise correction. CCSD(T) is on restricted Hartree–Fock orbitals, with a frozen core and frozen natural orbitals, in x2c-TZVPPall, and MP2 adds the step to x2c-QZVPPall with diffuse functions, without extrapolating. Whatever the cluster leaves out, such as most of a molecule's binding by dispersion, stays the hybrid's. As a test of the cut, the change from r²SCAN+rVV10 to ωB97M-V in the barrier differs by 0.01 eV between cluster and slab, or 2% of that value.", "zero_point_terms": "They are harmonic, from the vibrations of 7 atoms at and around the reacting bonds, with all the others held. Each is for r²SCAN+rVV10's own states, and needn't suit a method whose value is between others.", "warnings": "The optimiser's points go through the program's interface for dynamics, which can warn of a trajectory's energy whenever the search jumps to an unrelated structure. A real change of electronic state at a given structure shows against its single point, and is then listed as a doubt."}, "known_errors": ["This sort of step missed our check against measurements. Against 4 measured apparent activation energies, of silanes with silica's OH and of water with Al–CH₃, with zero-point terms added, r²SCAN+rVV10 was off by 0.27 eV on average (31% of their mean size), and too low in 2. On the same structures the error was 0.26 eV (30%) in HSE06-D3(BJ), 0.28 eV (33%) in rev-vdW-DF2, 0.48 eV (56%) in RPBE. Of 5 differences over 0.3 eV between those cases, r²SCAN+rVV10 had the right sign in 3, and was off by 0.45 eV (55%) on average. One reference was measured in supercritical CO₂, and one is our slope through two measured rates. No barrier of a metal precursor, or on a nitride, was checked. As a rough test of energies, one molecule's ligand exchanges in r²SCAN+rVV10 released this share of a whole cycle's measured heat, which includes the film's condensation: 72% for Al₂O₃.", "In 97 random steps of this kind, searched with one potential, a second search with twice the tries found a path more than 0.1 eV lower, or one with no barrier, in 16, where barriers averaged 0.9 eV. Three slower ones hadn't ended, and neither search can find a mechanism that wasn't among its routes.", "On our structures, mostly of non-metals, VASP's single points repeated 133 of r²SCAN+rVV10's barriers to 0.008 eV on average (1% of their mean size), and 159 reaction energies to 0.012 eV (1%). A finer k-mesh moved such values by under 0.01 eV on average (under 1%), and by 0.17 eV at most.", "Energies are electronic ones, extrapolated to no smearing, with no zero-point, thermal or entropy terms and no spin–orbit coupling. They hold for this slab and coverage, and the slab's size wasn't varied for this case."], "doubts": ["Some of these results are doubtful; see the notes after them."], "reacting_bonds": {"site_and_mechanism": "at the grafted Sb, with the molecule's hydrogen going straight to the Cl", "bonds_to_form": ["H116–Cl114", "Sb112–S115"], "bonds_to_break": ["S115–H116"], "bonds_free_to_break_or_stay": ["Sb112–Cl114"]}, "outcome": "One saddle was found on the path. The path's largest rise is from the adsorbed complex to the products apart.", "values": [{"quantity": "barrier", "definition": "The energy of the saddle less that of the adsorbed complex. The path itself starts 0.50 eV above the latter, and no barrier between those two was calculated.", "eV": {"r²SCAN+rVV10": 0.66, "CCSD(T) on a cluster": 0.94, "HSE06-D3(BJ)": 0.69, "rev-vdW-DF2": 0.61, "RPBE": 0.76, "ωB97M-V": 0.91}, "agreement": "The slab's 4 methods with dispersion span 0.30 eV, or 45% of r²SCAN+rVV10's value.", "zero_point_term_to_add_eV": {"r²SCAN+rVV10": -0.03}}, {"quantity": "saddle's energy from the gas", "definition": "The energy of the saddle less that of the reactants apart. It's negative where the saddle lies below the gas's level.", "eV": {"r²SCAN+rVV10": 0.19, "CCSD(T) on a cluster": 0.5, "HSE06-D3(BJ)": 0.2, "rev-vdW-DF2": 0.17, "RPBE": 0.68, "ωB97M-V": 0.48}, "agreement": "The slab's 4 methods with dispersion agree on the sign, and span 0.31 eV, or 163% of r²SCAN+rVV10's value. RPBE, without dispersion, has the same sign as r²SCAN+rVV10.", "zero_point_term_to_add_eV": {"r²SCAN+rVV10": 0.03}}, {"quantity": "reverse barrier", "definition": "The energy of the saddle less that of the path's end.", "eV": {"r²SCAN+rVV10": 0.19, "CCSD(T) on a cluster": 0.29, "HSE06-D3(BJ)": 0.22, "rev-vdW-DF2": 0.18, "RPBE": 0.36, "ωB97M-V": 0.26}, "agreement": "The slab's 4 methods with dispersion span 0.08 eV, or 42% of r²SCAN+rVV10's value.", "zero_point_term_to_add_eV": {"r²SCAN+rVV10": 0.0}}, {"quantity": "largest rise", "definition": "Each method's own largest rise from one state to a later one, between the reactants and the products, among the states that it calculated. In r²SCAN+rVV10 it's from the adsorbed complex to the products apart.", "eV": {"r²SCAN+rVV10": 0.79, "CCSD(T) on a cluster": 0.94, "HSE06-D3(BJ)": 0.77, "rev-vdW-DF2": 0.74, "RPBE": 0.76, "ωB97M-V": 0.91}, "agreement": "The slab's 4 methods with dispersion span 0.17 eV, or 22% of r²SCAN+rVV10's value.", "zero_point_term_to_add_eV": {"r²SCAN+rVV10": -0.06}}, {"quantity": "adsorption energy", "definition": "The energy of the adsorbed complex less that of the reactants apart. It's negative where the gas binds, before it reacts. Only places near the reacting sites were searched.", "eV": {"r²SCAN+rVV10": -0.46, "CCSD(T) on a cluster": -0.44, "HSE06-D3(BJ)": -0.5, "rev-vdW-DF2": -0.44, "RPBE": -0.08, "ωB97M-V": -0.44}, "agreement": "The slab's 4 methods with dispersion agree on the sign, and span 0.06 eV, or 13% of r²SCAN+rVV10's value. RPBE, without dispersion, has the same sign as r²SCAN+rVV10.", "zero_point_term_to_add_eV": {"r²SCAN+rVV10": 0.06}}, {"quantity": "reaction energy", "definition": "The energy of the products apart less that of the reactants apart. It's negative where the step releases energy. The surface after was relaxed from this path's end, and may not be in its lowest form.", "eV": {"r²SCAN+rVV10": 0.33, "CCSD(T) on a cluster": 0.32, "HSE06-D3(BJ)": 0.28, "rev-vdW-DF2": 0.3, "RPBE": 0.35, "ωB97M-V": 0.34}, "agreement": "The slab's 4 methods with dispersion agree on the sign, and span 0.06 eV, or 18% of r²SCAN+rVV10's value. RPBE, without dispersion, has the same sign as r²SCAN+rVV10.", "zero_point_term_to_add_eV": {"r²SCAN+rVV10": 0.0}}, {"quantity": "reaction energy to the lowest product found", "definition": "The same equation's energy, to the lowest product of a separate search over sites and conformers, which a learned potential proposed and DFT relaxed. No path to that product was calculated. This case's series take this value. Its route or site, before it relaxed: at the grafted Sb, with the molecule's proton passed on by an OH bonded to one Si. In it O106 is bonded to H116 and Si82; Sb112 is bonded to O98, Cl113 and S115; S115 is bonded to H117 and Sb112; H116 is bonded to O106.", "eV": {"r²SCAN+rVV10": 0.24, "HSE06-D3(BJ)": 0.18, "rev-vdW-DF2": 0.19, "RPBE": 0.19, "ωB97M-V": 0.27}, "agreement": "The slab's 4 methods with dispersion agree on the sign, and span 0.09 eV, or 38% of r²SCAN+rVV10's value. RPBE, without dispersion, has the same sign as r²SCAN+rVV10."}, {"quantity": "reaction energy before anything leaves", "definition": "The energy of the path's end less that of the reactants apart.", "eV": {"r²SCAN+rVV10": 0.0, "CCSD(T) on a cluster": 0.21, "HSE06-D3(BJ)": -0.02, "rev-vdW-DF2": 0.0, "RPBE": 0.32, "ωB97M-V": 0.22}, "agreement": "The slab's 4 methods with dispersion lie on both sides of zero, and span 0.24 eV.", "zero_point_term_to_add_eV": {"r²SCAN+rVV10": 0.03}}, {"quantity": "desorption energy of what leaves", "definition": "The energy of the products apart less that of the path's end. It includes the surface's relaxation afterwards, and no barrier to it was searched for.", "eV": {"r²SCAN+rVV10": 0.32, "CCSD(T) on a cluster": 0.11, "HSE06-D3(BJ)": 0.3, "rev-vdW-DF2": 0.31, "RPBE": 0.02, "ωB97M-V": 0.13}, "agreement": "The slab's 4 methods with dispersion agree on the sign, and span 0.19 eV, or 59% of r²SCAN+rVV10's value.", "zero_point_term_to_add_eV": {"r²SCAN+rVV10": -0.03}}], "rate_constants": {"about": "log₁₀ of rates in s⁻¹ over one saddle at one site, by harmonic transition-state theory. Each takes its method's energies, and r²SCAN+rVV10's quantum vibrations of the atoms that the zero-point terms cover, with those under 50 cm⁻¹ raised to that. The spread is that of the methods with dispersion. It isn't the whole error, since tunnelling, other paths, anharmonic motion and the other atoms' entropy are left out. None is given where a barrier is too low for the theory, or from a molecule that the method binds by under 3kT. They haven't been checked against measurements, and aren't rates of growth or etching.", "tables": [{"of": "From the gas over the saddle. It's for a free site and an ideal gas at 1 Torr, and holds while adsorbed molecules mostly desorb again. None is given where they would mostly fill the site. The products lie above this saddle, so the whole step can be far slower.", "rates": [{"celsius": 100, "log10_per_second": {"r²SCAN+rVV10": -1.4, "CCSD(T) on a cluster": -5.6, "HSE06-D3(BJ)": -1.5, "rev-vdW-DF2": -1.2, "RPBE": -8.0, "ωB97M-V": -5.2}, "spread_in_decades": 4.4}, {"celsius": 200, "log10_per_second": {"r²SCAN+rVV10": -0.8, "CCSD(T) on a cluster": -4.1, "HSE06-D3(BJ)": -0.9, "rev-vdW-DF2": -0.6, "RPBE": -6.0, "ωB97M-V": -3.8}, "spread_in_decades": 3.5}, {"celsius": 300, "log10_per_second": {"r²SCAN+rVV10": -0.4, "CCSD(T) on a cluster": -3.1, "HSE06-D3(BJ)": -0.4, "rev-vdW-DF2": -0.2, "RPBE": -4.7, "ωB97M-V": -2.9}, "spread_in_decades": 2.9}, {"celsius": 400, "log10_per_second": {"r²SCAN+rVV10": -0.1, "CCSD(T) on a cluster": -2.4, "HSE06-D3(BJ)": -0.1, "rev-vdW-DF2": 0.1, "RPBE": -3.7, "ωB97M-V": -2.2}, "spread_in_decades": 2.5}]}, {"of": "From the adsorbed complex over the saddle. The molecule can desorb instead, so this doesn't rank gases by how readily they react. The products lie above this saddle, so the whole step can be far slower.", "rates": [{"celsius": 100, "log10_per_second": {"r²SCAN+rVV10": 2.7, "CCSD(T) on a cluster": -1.1, "HSE06-D3(BJ)": 2.2, "rev-vdW-DF2": 3.3, "RPBE": null, "ωB97M-V": -0.7}, "spread_in_decades": 4.4}, {"celsius": 200, "log10_per_second": {"r²SCAN+rVV10": 4.4, "CCSD(T) on a cluster": 1.4, "HSE06-D3(BJ)": 4.0, "rev-vdW-DF2": 4.9, "RPBE": null, "ωB97M-V": 1.7}, "spread_in_decades": 3.5}, {"celsius": 300, "log10_per_second": {"r²SCAN+rVV10": 5.5, "CCSD(T) on a cluster": 3.0, "HSE06-D3(BJ)": 5.2, "rev-vdW-DF2": 5.9, "RPBE": null, "ωB97M-V": 3.3}, "spread_in_decades": 2.9}, {"celsius": 400, "log10_per_second": {"r²SCAN+rVV10": 6.3, "CCSD(T) on a cluster": 4.2, "HSE06-D3(BJ)": 6.0, "rev-vdW-DF2": 6.6, "RPBE": null, "ωB97M-V": 4.4}, "spread_in_decades": 2.4}]}, {"of": "Backwards from the path's end over the saddle. The molecule can desorb instead, so this doesn't rank gases by how readily they react.", "rates": [{"celsius": 100, "log10_per_second": {"r²SCAN+rVV10": 9.5, "CCSD(T) on a cluster": null, "HSE06-D3(BJ)": 9.1, "rev-vdW-DF2": 9.7, "RPBE": null, "ωB97M-V": null}}, {"celsius": 200, "log10_per_second": {"r²SCAN+rVV10": 10.0, "CCSD(T) on a cluster": null, "HSE06-D3(BJ)": 9.8, "rev-vdW-DF2": 10.2, "RPBE": null, "ωB97M-V": null}}, {"celsius": 300, "log10_per_second": {"r²SCAN+rVV10": 10.4, "CCSD(T) on a cluster": null, "HSE06-D3(BJ)": 10.2, "rev-vdW-DF2": 10.5, "RPBE": null, "ωB97M-V": null}}, {"celsius": 400, "log10_per_second": {"r²SCAN+rVV10": 10.6, "CCSD(T) on a cluster": null, "HSE06-D3(BJ)": 10.4, "rev-vdW-DF2": 10.7, "RPBE": null, "ωB97M-V": null}}]}]}, "states": {"about": "All of these are r²SCAN+rVV10's, unless a key names another method. An atom's number is its place in the cell, and a bonded neighbour is any atom within about 1.3 times the sum of the covalent radii, which at a saddle can be a mere contact. Energies count from the surface before the step, with any arriving gas far away. An imaginary wavenumber is from DFT's curvature along a direction that the optimiser's model gave, so its size is a lower limit. Stiff vibrations are the harmonic ones above 1300 cm⁻¹, of the atoms around the reacting bonds alone. A slab's gap and edges are those of the whole thin slab at its k-points, surface states and underside included, so they aren't the material's own. Where a molecule has no bound empty level, its LUMO is a state of its box. The dipole is the whole cell's, and is positive where its positive end is on top.", "in_order": [{"state": "the surface before the step", "is": "a minimum", "lengths_Å": {"Sb112–Cl114": 2.41}, "bonded_neighbours_Å": {"Sb112": "O98 1.93, Cl113 2.36, Cl114 2.41", "Cl114": "Sb112 2.41"}, "bader_charges_e": {"Sb112": 1.85, "Cl114": -0.6}, "gap_eV": {"r²SCAN+rVV10": 5.23, "HSE06-D3(BJ)": 5.95}, "band_edges_from_the_vacuum_eV": {"r²SCAN+rVV10": {"highest_filled": -7.59, "lowest_empty": -2.35}, "HSE06-D3(BJ)": {"highest_filled": -8.07, "lowest_empty": -2.12}}, "dipole_e_Å": -0.2}, {"state": "the arriving gas", "is": "a molecule of H₂S", "lengths_Å": {"S115–H116": 1.34}, "stiff_vibrations_per_cm": [2703, 2716], "bonded_neighbours_Å": {"S115": "H117 1.34, H116 1.34", "H116": "S115 1.34"}, "bader_charges_e": {"S115": 0.05, "H116": -0.03}, "homo_lumo_gap_eV": {"r²SCAN+rVV10": 6.17, "HSE06-D3(BJ)": 6.44}}, {"state": "the adsorbed complex", "is": "a minimum off the path, the lowest that was found with the gas whole, which may lie at another site", "energy_eV": -0.46, "lengths_Å": {"S115–H116": 1.34, "S115–H104": 2.35, "H116–O87": 2.5}, "stiff_vibrations_per_cm": [2668, 2686], "bonded_neighbours_Å": {"O87": "Si83 1.62, Si63 1.62", "H104": "O100 0.98", "S115": "H116 1.34, H117 1.35", "H116": "S115 1.34"}, "bader_charges_e": {"O87": -1.68, "H104": 0.61, "S115": 0.01, "H116": 0.02, "sum over the atoms from the gas": 0.05}, "gap_eV": {"r²SCAN+rVV10": 4.96, "HSE06-D3(BJ)": 5.78}, "dipole_e_Å": -0.3}, {"state": "the path's start", "is": "a minimum", "energy_eV": 0.04, "lengths_Å": {"H116–Cl114": 3.03, "Sb112–S115": 2.7, "S115–H116": 1.35, "Sb112–Cl114": 2.63}}, {"state": "the saddle", "is": "a saddle", "energy_eV": 0.19, "lengths_Å": {"H116–Cl114": 1.77, "Sb112–S115": 2.62, "S115–H116": 1.48, "Sb112–Cl114": 3.13}, "angles_deg": {"S115–H116–Cl114": 154, "Sb112–Cl114–H116": 60, "H116–S115–Sb112": 78, "Cl114–Sb112–S115": 66}, "imaginary_wavenumber_per_cm": 68, "stiff_vibrations_per_cm": [1417, 2634], "bonded_neighbours_Å": {"Sb112": "O98 1.91, Cl113 2.36, S115 2.62", "Cl114": "none", "S115": "H117 1.35, H116 1.48, Sb112 2.62", "H116": "S115 1.48"}, "bader_charges_e": {"Sb112": 1.75, "Cl114": -0.65, "S115": -0.2, "H116": 0.28}, "gap_eV": {"r²SCAN+rVV10": 4.27, "HSE06-D3(BJ)": 5.03}, "dipole_e_Å": 0.1}, {"state": "the path's end", "is": "a minimum", "energy_eV": 0.0, "lengths_Å": {"H116–Cl114": 1.4, "Sb112–S115": 2.53, "S115–H116": 1.89, "Sb112–Cl114": 4.51}, "stiff_vibrations_per_cm": [1619, 2675], "bonded_neighbours_Å": {"Sb112": "O98 1.94, Cl113 2.36, S115 2.53", "Cl114": "H116 1.40", "S115": "H117 1.35, Sb112 2.53", "H116": "Cl114 1.40"}, "bader_charges_e": {"Sb112": 1.75, "Cl114": -0.48, "S115": -0.38, "H116": 0.36}, "gap_eV": {"r²SCAN+rVV10": 4.86, "HSE06-D3(BJ)": 5.58}, "dipole_e_Å": -0.09}, {"state": "the surface after the step", "is": "a minimum", "lengths_Å": {"Sb112–S115": 2.48}, "stiff_vibrations_per_cm": [2680], "bonded_neighbours_Å": {"Sb112": "O98 1.95, Cl113 2.37, S115 2.48", "S115": "H117 1.34, Sb112 2.48"}, "bader_charges_e": {"Sb112": 1.73, "S115": -0.44}, "gap_eV": {"r²SCAN+rVV10": 4.89, "HSE06-D3(BJ)": 5.67}, "band_edges_from_the_vacuum_eV": {"r²SCAN+rVV10": {"highest_filled": -7.12, "lowest_empty": -2.24}, "HSE06-D3(BJ)": {"highest_filled": -7.66, "lowest_empty": -2.0}}, "dipole_e_Å": -0.15}, {"state": "the leaving gas", "is": "a molecule of HCl", "lengths_Å": {"H116–Cl114": 1.28}, "stiff_vibrations_per_cm": [2974], "bonded_neighbours_Å": {"Cl114": "H116 1.28", "H116": "Cl114 1.28"}, "bader_charges_e": {"Cl114": -0.29, "H116": 0.29}, "homo_lumo_gap_eV": {"r²SCAN+rVV10": 7.77, "HSE06-D3(BJ)": 8.29}}]}, "structures": {"about": "Positions in Å of the reacting groups and the atoms that hold them, with the vacuum along +z. The slab is periodic in its plane, so two bonded atoms may be printed a cell apart. The minima and saddles are r²SCAN+rVV10's.", "the path's start": "O98 1.36 11.35 13.76; Sb112 1.32 11.07 15.66; Cl113 2.63 8.99 15.55; Cl114 -0.84 12.57 15.75; S115 -0.65 9.22 15.54; H116 -1.49 9.82 14.67; H117 -0.04 8.46 14.60", "the saddle": "O98 1.34 11.34 13.77; Sb112 1.64 11.10 15.65; Cl113 2.74 9.01 15.55; Cl114 -0.79 13.05 15.96; S115 -0.66 9.88 15.93; H116 -1.07 11.30 15.86; H117 -0.78 9.67 14.60", "the path's end": "O98 1.25 11.31 13.83; Sb112 2.21 11.89 15.41; Cl113 2.85 9.71 16.06; Cl114 -0.97 14.90 16.51; S115 0.05 11.78 16.73; H116 -0.52 13.58 16.60; H117 -0.61 11.33 15.65"}, "notes_on_the_results": {"doubts": ["The path's start lies 0.50 eV above the adsorbed complex. No path up to it was converged, so a higher saddle may lie there. Or a much easier way may start from that complex."]}, "run_times": ["search for the lowest product with the learned potential PET-MAD and D3(BJ), 2 runs (116 to 117 atoms): 413 to 784 s each on 16 vCPUs (AMD EPYC).", "first guesses at the step's saddles with the learned potential PET-MAD and D3(BJ), 2 runs (116 to 117 atoms): 324 to 376 s each on 16 vCPUs (AMD EPYC, Intel Xeon).", "relaxations with a learned potential, and not DFT, 3 runs (114 to 117 atoms): 18 to 40 s each on one shared H100.", "checks of the proposed structures with the learned potential PET-MAD and D3(BJ), 3 runs (116 to 117 atoms): 36 to 210 s each on 8 vCPUs (AMD EPYC, Intel Xeon).", "r²SCAN+rVV10 relaxation in our DFT code, with the learned potential PET-MAD choosing the steps, 15 runs (112 to 117 atoms): 32 to 161 s each on 16 vCPUs (AMD EPYC, Intel Xeon).", "r²SCAN+rVV10 single point in our DFT code, with a search for lower electronic states, 18 runs (112 to 117 atoms): 43 to 332 s each on 16 vCPUs (AMD EPYC, Intel Xeon, Intel Xeon 6975P-C).", "r²SCAN+rVV10 relaxation of a molecule in our DFT code, with the learned potential PET-MAD choosing the steps, 3 runs (2 to 4 atoms): 14 to 45 s each on 8 vCPUs (AMD EPYC, Intel Xeon).", "r²SCAN+rVV10 single point of a molecule in our DFT code, with a search for lower electronic states, 3 runs (2 to 4 atoms): 15 to 26 s each on 8 vCPUs (AMD EPYC, AMD EPYC 9755).", "search for the step's paths with the learned potential PET-MAD and D3(BJ) (117 atoms): 3,717 s on 16 vCPUs (AMD EPYC).", "searches for saddles and their ends with a learned potential, and not DFT, 3 runs (117 atoms): 29 to 195 s each on one shared H100.", "turning groups about their bonds, with no energies: 4 s on 4 vCPUs (Intel Xeon).", "r²SCAN+rVV10 search for saddles and their ends in our DFT code, with the learned potential PET-MAD choosing the steps (117 atoms): 1,035 s on 16 vCPUs (AMD EPYC).", "rev-vdW-DF2 single point in our DFT code, with a search for lower electronic states, 2 runs (114 to 115 atoms): 66 to 146 s each on 16 vCPUs (Intel Xeon).", "RPBE single point in our DFT code, with a search for lower electronic states, 2 runs (114 to 115 atoms): 31 to 63 s each on 16 vCPUs (Intel Xeon).", "HSE06-D3(BJ) single point in our DFT code, with a search for lower electronic states, 2 runs (114 to 115 atoms): 14 to 19 s each on one H100.", "ωB97M-V single point in our DFT code, with a search for lower electronic states, 2 runs (114 to 115 atoms): 30 to 44 s each on one H100.", "rev-vdW-DF2 single point of a molecule in our DFT code, with a search for lower electronic states, 2 runs (2 to 3 atoms): 12 s each on 8 vCPUs (AMD EPYC).", "RPBE single point of a molecule in our DFT code, with a search for lower electronic states, 2 runs (2 to 3 atoms): 6 to 7 s each on 8 vCPUs (AMD EPYC).", "HSE06-D3(BJ) single point of a molecule in our DFT code, with a search for lower electronic states, 2 runs (2 to 3 atoms): 11 to 12 s each on 8 vCPUs (AMD EPYC, Intel Xeon).", "ωB97M-V single point of a molecule in our DFT code, with a search for lower electronic states, 2 runs (2 to 3 atoms): 30 to 37 s each on 8 vCPUs (AMD EPYC).", "rev-vdW-DF2 single points on 4 structures in our DFT code, with a search for lower electronic states (117 atoms): 155 s on 16 vCPUs (AMD EPYC).", "RPBE single points on 4 structures in our DFT code, with a search for lower electronic states (117 atoms): 142 s on 16 vCPUs (Intel Xeon).", "HSE06-D3(BJ) single points on 4 structures in our DFT code, with a search for lower electronic states (117 atoms): 57 s on one H100.", "ωB97M-V single points on 4 structures in our DFT code, with a search for lower electronic states (117 atoms): 120 s on one H100.", "r²SCAN+rVV10 force constants by finite differences in our DFT code, 5 runs (114 to 117 atoms): 190 to 555 s each on 16 vCPUs (AMD EPYC, Intel Xeon).", "r²SCAN+rVV10 force constants by finite differences in our DFT code, 2 runs (2 to 3 atoms): 26 to 31 s each on 8 vCPUs (AMD EPYC).", "single points of a molecule or a capped cluster in HSE06-D3(BJ), ωB97M-V, r²SCAN+rVV10, in a triple-zeta basis, in our DFT code, 7 runs (2 to 8 atoms): 6 to 11 s each on 8 vCPUs (AMD EPYC, Intel Xeon).", "CCSD(T) of a molecule or a capped cluster in a triple-zeta basis, with MP2 in a quadruple-zeta one, in our DFT code, 4 runs (2 to 6 atoms): 6 to 27 s each on 8 vCPUs (AMD EPYC, Intel Xeon).", "CCSD(T) of a molecule or a capped cluster in a triple-zeta basis, with MP2 in a quadruple-zeta one, in our DFT code, 3 runs (8 atoms): 32 to 79 s each on 16 vCPUs (AMD EPYC, Intel Xeon)."]}